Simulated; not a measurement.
{"formula": "Ag2Bi", "space_group": "Fd-3m", "property": "optical response and colour of a metal", "method": {"name": "r²SCAN", "program": "dft", "known_error": "In our tests on 21 metals, its reflectance near 633 nm missed the measured one by 4 percentage points in the median, but by 19 to 28 in copper, TiN and AuAl₂, and in an earlier test by 38 in VN."}, "notes": ["The spectrum is that of independent particles, without local fields or spin–orbit coupling. The free electrons' damping isn't calculated, but taken as 0.1 eV. The transitions between bands are smeared by 0.1 eV, and their lifetimes, which would smooth peaks and dips, are left out.", "A reflectance is a flat surface's at normal incidence, and the colour is that of its mirror reflection in daylight. They and ε are means over polarisations. The film is free-standing and has that mean ε, and the sunlight is AM1.5G. The sphere is far smaller than the wavelength, and a value for a range is a mean over photon energy. The dip is the lowest clear local minimum from 390 to 750 nm, and its place is only rough.", "r²SCAN puts the filled d bands of Ag too high, so any transitions from them begin too low, in a true metal by some tenths of an eV.", "The lowest plasmon is taken as the first energy at which ε₁ rises through zero with an ε₂ under 2, or under 5 if that zero is sharp. The strongest peak of energy loss can lie far higher. Over 8 eV ε₁ often grazes zero, so the plasmon can be many eV wide, and another zero could have counted. Its energy hasn't been tested against measurement."], "structure": {"origin_choice": 2, "cell": {"a": 8.041}, "sites": [["Ag", "16c", 0, 0, 0], ["Bi", "8b", 0.375, 0.375, 0.375]], "relaxed_in": "r²SCAN", "starting_structure": "a calculated one from the Alexandria database"}, "values": {"unscreened_plasma_energy_of_free_electrons_eV": 5.42, "lowest_plasmon_eV": 11.71, "interband_onset_eV": null, "reflectance_percent": {"450 nm": 59, "550 nm": 64, "633 nm": 66, "650 nm": 65}, "permittivity_at_633_nm": {"ε1": -8.8, "ε2": 31}, "dip_in_reflectance": {"wavelength_nm": 410, "reflectance_percent": 58}, "interband_ε2": {"0.5 eV": 44, "0.75 eV": 38, "1 eV": 34, "1.25 eV": 28, "1.5 eV": 29, "2 eV": 28, "3 eV": 15, "5 eV": 4.8}, "plasmonic_quality_−ε1/ε2_at_633_nm": 0.29, "colour_CIELAB": {"L*": 84, "a*": -2, "b*": 4, "C*": 4}, "sunlight_absorbed_by_an_opaque_piece_percent": 35, "daylight_through_a_10_nm_film_percent": 17, "absorption_of_a_small_sphere_in_water_um2_per_um3": {"400 to 700 nm": 13, "700 to 1350 nm": 4.6}, "mean_interband_ε2_from_800_to_2500_nm": 33}, "ground_state": {"method": "r²SCAN", "program": "dft", "energy_above_hull_meV_per_atom": 105, "magnetic_order": "none"}, "notes_on_the_results": {"notes": ["With the transitions between bands, the lowest plasmon lies at 11.71 eV, where the mean ε₁ rises through zero and ε₂, with the free electrons' part, is 0.92.", "The mean ε₂ of the transitions between bands is already over 1 at 0.3 eV, the lowest energy that is looked at, so no onset is given. A clear window, in which it stays under 1 just above the plasmon, is looked for only where the plasmon lies under 5 eV.", "The absorption of a small sphere of it in water has no strong, clear peak between 0.5 and 5 eV, but rises to 109 μm² per μm³ by 5 eV. The sphere's plasmon needs ε₁ near −3.5 and a small ε₂.", "The remaining notes are on the crystal's structure and ground state.", "Spin–orbit coupling takes the ground state's density of states at the Fermi level from 0.29 to 0.38 per eV per atom."]}, "run_times": {"this_property": ["r²SCAN single point with independent-particle optics (6 atoms, 8×8×8 k-mesh, 93 bands, k·p interpolation between the k-points): 30 s on 4 vCPUs (AMD EPYC)."]}}